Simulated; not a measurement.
{"formula": "Sc3Co2Si4", "space_group": "C2/m", "property": "Bader charges", "method": {"name": "r²SCAN, with Bader's analysis of the density", "program": "our DFT code", "known_error": "In our tests on over 100 crystals, our DFT code's and VASP's mean charges of an element differed by 0.01 e in the median, and by about 0.3 e at most, in perchlorates, where our DFT code's match a calculation with all the electrons."}, "notes": ["Sites are numbered by element in the order of the structure's list, and are given only where an element's atoms differ by 0.05 e or more.", "A Bader charge is not an oxidation state: in a salt it's usually smaller, and in an alloy it also counts how the atoms share the space.", "Our own script averages the atoms' charges, and gives any maximum of the density on a bond between two like atoms of a non-metal or metalloid to those atoms.", "Electrons between the atoms, as in an electride, count as an atom's unless the density has a maximum there.", "The remaining notes are on the crystal's structure and ground state.", "r²SCAN puts the magnetic metals Cr, Fe and Co too low in energy beside many of their compounds, so one that has been made can seem unstable, most of all where that element is among its competing phases."], "values": {"mean_charges_e": {"Sc": 1.54, "Co": -0.85, "Si": -0.73}, "charges_of_unlike_sites_e": {"Si1": -0.51, "Si2": -0.95}, "mean_basin_volumes_Å3": {"Sc": 10.8, "Co": 14.7, "Si": 18.9}}, "structure": {"cell": {"a": 9.893, "b": 3.906, "c": 7.46, "beta": 107.41}, "sites": [["Sc", "2a", 0, 0, 0], ["Sc", "4i", 0.3782, 0, 0.3067], ["Co", "4i", 0.3109, 0, 0.6314], ["Si", "4i", 0.0937, 0, 0.4063], ["Si", "4i", 0.2828, 0, 0.9217]], "relaxed_in": "r²SCAN", "starting_structure": "a calculated one from the Alexandria database"}, "ground_state": {"method": "r²SCAN", "program": "our DFT code", "energy_above_hull_meV_per_atom": 24, "magnetic_order": "none"}, "run_times": {"this_property": ["Our DFT code, r²SCAN single point with Bader charges (9 atoms, 750 k-points): 15 s on 16 vCPUs (AMD EPYC)."]}}